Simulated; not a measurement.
{"formula": "CdZrWO6", "space_group": "P4_2nm", "property": "effective masses", "method": {"name": "r²SCAN without spin–orbit coupling or phonons, as the bare bands' conductivity masses, averaged over each edge's carriers at 300 K", "program": "The DFT code and BoltzTraP2 26.3.1", "known_error": "In our tests against HSE06 with spin–orbit coupling, r²SCAN's mean masses were 8% off for the electrons of 12 semiconductors and 13% off for the holes of nine, which were mostly too light."}, "notes": ["A carrier's mass is the harmonic mean over directions.", "The distance to the next band is the least at one k-point, among the states within 0.1 eV of the edge.", "Spin–orbit coupling on its heavy atoms can change the masses markedly.", "Coordinates of k are in the reciprocal axes of the conventional cell.", "The remaining notes are on the crystal's structure and ground state.", "The gap in r²SCAN is typically 20 to 30% too narrow, by our tests."], "structure": {"cell": {"a": 4.881, "c": 9.562}, "sites": [["Cd", "2a", 0, 0, 0], ["Zr", "2a", 0, 0, 0.3303], ["W", "2a", 0, 0, 0.6654], ["O", "4c", 0.1788, 0.1788, 0.5101], ["O", "4c", 0.2009, 0.2009, 0.8043], ["O", "4c", 0.2234, 0.2234, 0.1802]], "relaxed_in": "r²SCAN", "starting_structure": "a calculated one from the Alexandria database"}, "values": {"electron_mass_mₑ": 1.7, "electron_masses_by_direction_mₑ": {"in the ab plane": 1.6, "along c": 1.8}, "electron_density_of_states_mass_mₑ": 3.9, "effective_density_of_conduction_states_at_300_K_per_cm3": 2e+20, "conduction_bottom_at": "near k = (0.3, 0, 0)", "distance_to_the_next_conduction_band_eV": 0.09, "hole_mass_mₑ": 2.3, "hole_masses_by_direction_mₑ": {"in the ab plane": 2.2, "along c": 2.8}, "hole_density_of_states_mass_mₑ": 2.2, "effective_density_of_valence_states_at_300_K_per_cm3": 8.4e+19, "valence_top_at": "Γ", "distance_to_the_next_valence_band_eV": 0.19}, "ground_state": {"method": "r²SCAN", "program": "dft", "energy_above_hull_meV_per_atom": 86, "magnetic_order": "none"}, "run_times": {"this_property": ["r²SCAN single point with band energies, 2 runs (18 atoms, 75 k-points): 11 s (bands at 1 k-point) and 25 s (bands at 32 k-points) on 4 vCPUs (Intel Xeon).", "r²SCAN single point with band energies, 5 runs (18 atoms, 75 k-points): from 14 s (bands at 60 k-points) to 95 s (bands at 320 k-points) on 16 vCPUs (Intel Xeon), summing to 3.6 min.", "BoltzTraP2, band interpolation and Boltzmann transport (18 atoms, 8 bands, 481 irreducible k-points): 11 s on 4 vCPUs (Intel Xeon).", "Together these used 60 vCPU-minutes."]}}